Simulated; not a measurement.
{"material": "amorphous Si₁O₁.₄₅N₀.₃₆ on monolayer WSe₂", "family": "amorphous insulators on monolayer channels", "design": {"channel": "WSe2", "host": "Si", "guest": null, "share": 0.5, "nitrogen": 0.2}, "what": "band alignment of amorphous Si₁O₁.₄₅N₀.₃₆ and monolayer WSe₂, as the mean of 16 stacks", "method": "A stack is periodic, with one perfect trigonal prismatic sheet of 12 formula units between the two faces of a film of the insulator. The film was melted and quenched alone by the learned potential PET-MAD, with every mass set to 25 u, and four hydrogens on each face, which extra anions balance (two H₂O in an oxide). Restraints kept it within 21 Å, the anions apart, and each hydrogen on an anion near its face. That potential, with D3's dispersion, laid the sheet on the film and set the stack's height. Then r²SCAN+rVV10 relaxed its atoms for up to about eight steps at Γ, and r²SCAN at one other k-point lined up the sheet and the film's middle by the potentials at their atoms. The insulator's edges are medians over 6 cells of the glass alone, which PET-MAD quenched and r²SCAN relaxed. They are from PBE0 with 1/ε∞ of exact exchange, in one snapshot of PET-MAD's zero-point and 300 K vibrations. The sheet is cut from the 2H crystal, as r²SCAN+rVV10 relaxes that. Its edges are the free sheet's in HSE06, each moved as spin–orbit coupling moves r²SCAN's. The code is our DFT code, but for the crystal, the spin–orbit shifts and the glass's ε∞, which are VASP's. The optical permittivity is from r²SCAN in VASP.", "check_against_measurements": {"summary": "This method failed its check, against 20 barriers for holes by photoemission on MoS₂ and WS₂ of one or more layers. A change of insulator was 1.31 eV off (root mean square), where 0.5 was allowed and predicting no change gives 1.28. The values were 1.0 eV off, and the worst, one each of TiO₂ and ZnO, 2.5 eV. Three changes of channel on silica were 0.95 eV off, against 0.57. Six conduction edges by internal photoemission were from 0.4 eV too low to 1.4 eV too high. These figures are from before hydrogen was tethered to the anions in the melt. The channel's gap, which the barrier for electrons subtracts, is unchecked, as are the density, the permittivity and the bonds.", "properties": {}}, "caveats": ["The barriers rest on the dipoles of the film's faces, which the potential and the assumed amount of hydrogen set, and the standard errors leave that out. The potential feels no long-range field, and nothing keeps a film unpolarised. So a stack's barriers are for the film's middle, between faces whose own can differ by 2 eV. An insulator that is grown on a sheet may meet it quite differently, and its screening of the sheet's gap isn't included.", "A stack has a gap if r²SCAN gives it over 0.3 eV at its one k-point. The others are averaged in, and the mean is unsound if they are the majority.", "By our own rule, a cell is partly crystallised if its cations' strongest Bragg peak is over half a perfect crystal's. Glassy ones have 0.15 to 0.4 of it, and some lie between.", "The hybrid's gaps of these glasses can miss those of real films by about 2 eV either way. Silica's is 9.9 eV against a measured 8.9 (Afanas'ev and Stesmans, 2000).", "The quick quench leaves defects in some films, such as molecules of water, or silicon with under four anions."], "against_photoemission": "This very pair wasn't compared. In the check's SiO₂ on multilayer WSe₂, the insulator's conduction edge over the channel's valence edge is 0.41 eV below one group's measured value. Nitrogen moves the valence edge, and this design may miss by another amount.", "percent_of_stacks_with_a_gap": 75.0, "channel_gap_ev": 1.763, "values": {"electron_barrier_ev": 2.027, "hole_barrier_ev": 3.606, "insulator_gap_ev": 7.397, "density_g_cm3": 2.407, "optical_permittivity": 2.474}, "standard_errors_of_sampling": {"electron_barrier_ev": 0.238, "hole_barrier_ev": 0.223, "insulator_gap_ev": 0.195, "density_g_cm3": 0.061, "optical_permittivity": 0.042}, "standard_deviation_between_stacks_ev": 0.805, "with_the_glass_edges_from": {"r2scan": {"electron_barrier_ev": 1.348, "hole_barrier_ev": 1.7}, "hse06": {"electron_barrier_ev": 1.622, "hole_barrier_ev": 2.44}, "dielectric_dependent_pbe0_at_rest": {"electron_barrier_ev": 2.484, "hole_barrier_ev": 3.769}}, "partly_crystallised_but_counted_with_the_rest": {"stacks": "0 of 16", "cells_of_the_glass": "0 of 6"}, "estimate_for_four_sheets": {"how": "No such stack was calculated. Four free sheets' edges are placed by the potentials at their outermost sheet's atoms, in the monolayer's line-up. They are from a 6×6 k-mesh, which can widen the gap by about 0.1 eV.", "electron_barrier_ev": 2.143, "hole_barrier_ev": 3.663, "channel_gap_ev": 1.59}, "definitions": "The barrier for holes is the channel's valence edge less the insulator's, and that for electrons is the insulator's conduction edge less the channel's. By our own rule, the glass's valence edge passes over one filled level for every 20 anions, which in oxides usually puts it 0.2 to 0.7 eV under the highest, and with nitrogen can put it further. Its conduction edge passes over up to as many empty levels that are spread over fewer than ten atoms.", "run_times": ["r²SCAN and HSE06 on the channel in our DFT code, 2 runs (3 to 12 atoms): 24 to 45 s each on 16 vCPUs (AMD EPYC, Intel Xeon).", "melt, quench and vibrations of the glass with PET-MAD, 6 runs (121 atoms): 1,526 to 1,768 s each on 4 vCPUs (Intel Xeon).", "r²SCAN relaxation of the glass in our DFT code, 6 runs (121 atoms): 119 to 493 s each on 16 vCPUs (AMD EPYC, Intel Xeon).", "levels of the glass in our DFT code, once with HSE06 and twice with dielectric-dependent PBE0, 6 runs (121 atoms): 172 to 542 s each on 16 vCPUs (AMD EPYC, Intel Xeon).", "melt and quench of the film with PET-MAD, 16 runs (153 atoms): 1,335 to 2,993 s each on 4 vCPUs (AMD EPYC, Intel Xeon).", "relaxation of the sheet on the film with PET-MAD and D3, 16 runs (189 atoms): 629 to 1,672 s each on 4 vCPUs (AMD EPYC).", "r²SCAN+rVV10 relaxation of the stack in our DFT code, 16 runs (189 atoms): 89 to 217 s each on 16 vCPUs (AMD EPYC, Intel Xeon)."]}